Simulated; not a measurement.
{"formula": "Sr3Al2O5Cl2", "space_group": "P2_12_12_1", "property": "spin–orbit splittings at the band edges", "method": {"name": "r²SCAN with spin–orbit coupling", "program": "dft", "known_error": "In our tests on 11 semiconductors with no atom heavier than tellurium, r²SCAN's split-off energies were typically 5% under the measured ones (in Carrier and Wei, arXiv:cond-mat/0403409), while its gaps are usually too narrow, and its spin splittings have had only one test against measurement (Sakano et al., arXiv:1205.3005)."}, "notes": ["The bands, and so the gap, were made self-consistent with spin–orbit coupling, with no atom moved.", "The remaining notes are on the crystal's structure and ground state.", "The gap in r²SCAN is typically 20 to 30% too narrow, by our tests."], "values": {"r²SCAN_gap_without_the_coupling_eV": 4.96, "r²SCAN_gap_with_the_coupling_eV": 4.96, "valence_top_at": "Γ", "conduction_bottom_at": "Γ", "valence_spin_splitting_meV": 0, "valence_spin_splitting_coefficient_α_eV_Å": "under 0.05", "conduction_spin_splitting_meV": 0, "conduction_spin_splitting_coefficient_α_eV_Å": "under 0.05"}, "structure": {"cell": {"a": 9.423, "b": 9.415, "c": 9.426}, "sites": [["Sr", "4a", -0.0027, 0.2377, 0.4111], ["Sr", "4a", 0.0889, 0.9815, 0.7481], ["Sr", "4a", 0.2369, 0.5888, 0.4888], ["Al", "4a", 0.0984, 0.0929, 0.1004], ["Al", "4a", 0.0956, 0.8988, 0.4064], ["O", "4a", 0.0016, 0.9797, 0.9925], ["O", "4a", 0.0196, 0.4972, 0.9894], ["O", "4a", 0.0161, 0.7361, 0.3569], ["O", "4a", 0.1429, 1.0073, 0.2614], ["O", "4a", 0.2445, 0.8563, 0.5126], ["Cl", "4a", 0.1831, 0.2883, 0.6882], ["Cl", "4a", 0.2047, 0.6764, 0.8008]], "relaxed_in": "r²SCAN", "starting_structure": "a measured one from the Crystallography Open Database"}, "ground_state": {"method": "r²SCAN", "program": "dft", "energy_above_hull_meV_per_atom": 0, "magnetic_order": "none"}, "notes_on_the_results": {"notes": ["Without the coupling, neither edge is a threefold level that lies clear of the other bands, so no split-off energy is given.", "Spins at the valence edge: the band's two branches lie within 1 meV of each other. Near Γ they have no splitting that is linear in k, or one with a coefficient under 0.05 eV Å. The fit gives about 0.016, which is too small to be resolved here.", "Spins at the conduction edge: the band's two branches lie within 1 meV of each other. Near Γ they have no splitting that is linear in k, or one with a coefficient under 0.05 eV Å."]}, "run_times": {"this_property": ["r²SCAN+SOC single point with band energies (48 atoms, 3×3×3 k-mesh, with a search for the band edges over many further k-points): 6.3 min on 16 vCPUs (AMD EPYC)."]}}